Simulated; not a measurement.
{"formula": "Cs6Au2ClF3", "space_group": "C2/m", "property": "Mössbauer parameters", "of": {"nucleus": "197Au"}, "method": {"name": "r²SCAN+rVV10", "program": "dft", "known_error": "Those of linear gold(I) were 11 to 38% too small, and those of square-planar gold(III) up to 1.9 mm/s off, most of all where the measured one is near zero."}, "notes": ["Spin–orbit coupling is left out, which can move the gradients at and beside Au. In our tests it moved some heavy elements' by next to nothing, and Bi's in Bi₂Se₃ by over half.", "The line was fitted to shifts from −1.47 to +2.45 mm/s, so one outside that range may be further off.", "The remaining notes are on the crystal's structure and ground state.", "In our tests on compounds of Rh, Ir, Pd, Pt or Au with oxygen or a halogen, the gap in r²SCAN+rVV10 was typically 30 to 50% narrower than HSE06's, which may itself be too wide."], "structure": {"cell": {"a": 20.279, "b": 4.582, "c": 9.07, "beta": 112.11}, "sites": [["Cs", "4i", 0.1484, 0, 0.6707], ["Cs", "4i", 0.182, 0, 0.1173], ["Cs", "4i", 0.4952, 0, 0.7229], ["Au", "4i", 0.2962, 0, 0.5555], ["Cl", "2a", 0, 0, 0], ["F", "2c", 0, 0, 0.5], ["F", "4i", 0.3366, 0, 0.1155]], "relaxed_in": "r²SCAN+rVV10", "starting_structure": "a calculated one from the Alexandria database"}, "values": {"sites": {"Au": {"isomer_shift_mm_per_s": null, "quadrupole_splitting_mm_per_s": 2.37, "Vzz_1e21_V_per_m2": 22.2, "asymmetry": 0.22, "Vzz_axis": "at 89° to its shortest bond (to Au)"}}}, "ground_state": {"method": "r²SCAN+rVV10", "program": "dft", "energy_above_hull_meV_per_atom": 43, "magnetic_order": "none"}, "notes_on_the_results": {"notes": ["The parameters are for atoms at rest. Velocities are for the γ ray of 77.3 keV. The splitting has the sign of eQVzz, for the ground level's tabulated quadrupole moment Q of +547 mb (Stone, IAEA, INDC(NDS)-0833, 2021).", "At Au the isomer shift comes out as +7.40 mm/s.", "By Löwdin's projections in the DFT code, Au's d orbitals hold 9.78 electrons, and dxy + dx²−y² − (dxz + dyz)/2 − dz² is +0.01, with z along the axis of Vzz. These counts move charge from anions to cations, so they compare only between sites with like neighbours, and to about 0.03 electron. A positive imbalance makes Vzz more positive, but uneven p orbitals, which aren't counted, often outweigh it.", "The isomer shift is against a source in Pt, from the density at the nucleus by a straight line that is fitted to the measured shifts of 12 sites. It misses those by nearly a fifth of their range, so the shift isn't given as a value."]}, "run_times": {"this_property": ["r²SCAN+rVV10 single point with electric field gradients (12 atoms, 96 k-points): 67 s on 4 vCPUs (Intel Xeon).", "r²SCAN+rVV10 single point (12 atoms, 96 k-points): 17 s on 16 vCPUs (Intel Xeon).", "Together these used 9.0 vCPU-minutes."]}}